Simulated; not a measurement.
{"formula": "C15H10O6Zn", "space_group": "P2/c", "property": "refractive index and optical absorption", "method": {"name": "r²SCAN+rVV10 by independent particles, moved to HSE06's gap, without excitons, local fields, phonons or spin–orbit coupling", "program": "dft", "known_error": "In our tests on 54 crystals with direct gaps over 1.2 eV, it missed the refractive index measured below the gap by 3% on average, while Abbe numbers were about a quarter too high, and absorption near the edge was often only half the measured."}, "notes": ["Local fields would lower the index and the absorption most for light polarised perpendicular to its layers. In our tests on four layered semiconductors, that index less the one within the layers was 0.2 to 0.6 too high, so a large birefringence may be half the real one, and a small one many times too small or of the wrong sign.", "The onsets share the error of HSE06's gap. In our tests on 150 semiconductors to which it gave 1 to 4 eV, HSE06 missed the measured gap by 0.3 eV on average, and was up to about 1 eV too narrow in ionic ones.", "The remaining notes are on the crystal's structure and ground state.", "The gap in r²SCAN+rVV10 is typically 20 to 30% too narrow, by our tests."], "structure": {"cell": {"a": 14.415, "b": 6.365, "c": 6.894, "beta": 103.81}, "sites": [["Zn", "2e", 0, 0.1878, 0.25], ["H", "4g", 0.0287, 0.4073, 0.8606], ["H", "4g", 0.172, 0.4689, 0.1417], ["H", "4g", 0.3019, 0.0885, 0.4778], ["H", "4g", 0.3323, 0.3682, 0.7559], ["H", "4g", 0.461, 0.0704, 0.0961], ["C", "2f", 0.5, 0.4757, 0.25], ["C", "4g", 0.1309, 0.0863, 0.9778], ["C", "4g", 0.2272, 0.1804, 0.052], ["C", "4g", 0.2356, 0.3834, 0.1315], ["C", "4g", 0.309, 0.0683, 0.0406], ["C", "4g", 0.3248, 0.4735, 0.1969], ["C", "4g", 0.3985, 0.1581, 0.1088], ["C", "4g", 0.4073, 0.3617, 0.1875], ["O", "2e", 0, 0.497, 0.25], ["O", "2f", 0.5, 0.6685, 0.25], ["O", "4g", 0.0574, 0.1907, 0.9892], ["O", "4g", 0.1259, 0.0952, 0.4014]], "relaxed_in": "r²SCAN+rVV10", "starting_structure": "a measured one from the Crystallography Open Database"}, "values": {"refractive_index_at_long_wavelengths": 1.84, "electronic_permittivity": 3.38, "refractive_index_at_589_nm": 1.91, "refractive_index_at_589_nm_by_polarisation": {"along c": 1.61, "along b": 1.97, "perpendicular to the bc plane": 2.11}, "birefringence_at_long_wavelengths": 0.421, "birefringence_at_589_nm": 0.502, "abbe_number": 15, "onset_of_direct_absorption_at_1_per_μm_eV": 3.65, "onset_above_band_gap_eV": 0.13, "onset_of_direct_absorption_at_10_per_μm_eV": 4.07, "direct_absorption_at_589_nm_per_μm": 0, "efficiency_of_an_ideal_solar_cell_0.5_μm_thick_by_direct_absorption_percent": 0.7}, "ground_state": {"method": "r²SCAN+rVV10", "program": "dft", "energy_above_hull_meV_per_atom": 181, "magnetic_order": "none"}, "notes_on_the_results": {"notes": ["Every transition is moved up by 0.80 eV, which makes the least direct gap 3.53 eV, as in HSE06. That is also its band gap.", "The transition across r²SCAN+rVV10's least direct gap, at Γ, is weak: its Kane energy 2|p|²/m is 0.02 eV, as a mean over polarisations. The first transition at that point whose mean Kane energy is 1 eV or more lies 0.86 eV higher.", "Some polarisation reaches 1 per μm at 3.64 eV, and at 4.07 eV all of them do, a spread of 0.43 eV. The first polarisation lies along b and the last nearly perpendicular to the ab plane, 90° apart.", "Up to 11 eV, the mean ε₂, smoothed by 0.1 eV, has 5 peaks, of which the lowest in energy and the most prominent are 5.8 at 4.3 eV, 2.2 at 5.1 eV, 4.3 at 6.3 eV and 1.6 at 8.7 eV.", "The remaining notes are on the crystal's structure and ground state.", "Its volume ends 5% smaller than in the measured structure from which it began. The calculation leaves out thermal and zero-point expansion."]}, "run_times": {"this_property": ["HSE06 single point with band energies (64 atoms, 18 k-points, bands at 6 k-points): 43 s on 32 vCPUs (AMD EPYC).", "r²SCAN+rVV10 single point with independent-particle optics (64 atoms, 32 k-points, 16-point k-mesh for the optics, 269 bands, k·p interpolation between the k-points): 41 s on 16 vCPUs (AMD EPYC).", "r²SCAN+rVV10 single point with independent-particle optics (64 atoms, 32 k-points, 1 k-point for the optics, 89 empty bands): 38 s on 16 vCPUs (AMD EPYC).", "Together these used 44 vCPU-minutes."]}}